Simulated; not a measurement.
{"formula": "PrNiGe", "space_group": "Pnma", "property": "Bader charges", "method": {"name": "r²SCAN, with Bader's analysis of the density", "program": "our DFT code", "known_error": "In our tests on ten compounds of lanthanides with 4f in the core, our DFT code's charge on the lanthanide was 0.03 to 0.08 e higher than VASP's, and no other element's differed by more."}, "notes": ["A Bader charge is not an oxidation state: in a salt it's usually smaller, and in an alloy it also counts how the atoms share the space.", "Our own script averages the atoms' charges, and gives any maximum of the density on a bond between two like atoms of a non-metal or metalloid to those atoms.", "Electrons between the atoms, as in an electride, count as an atom's unless the density has a maximum there.", "The remaining notes are on the crystal's structure and ground state.", "A real form can lie above another if it is made at high pressure or temperature. DFT can also misrank two forms, as r²SCAN puts rutile above anatase, and hcp Co above bcc.", "Pr is calculated as trivalent, with its 4f electrons held in the core, so their moment and levels are left out. Its PAW file is pslibrary's, regenerated with an added f projector that was set by agreement with VASP."], "values": {"mean_charges_e": {"Pr": 1.44, "Ni": -0.55, "Ge": -0.88}, "mean_basin_volumes_Å3": {"Pr": 20.1, "Ni": 16.5, "Ge": 21.6}}, "structure": {"cell": {"a": 7.345, "b": 4.362, "c": 7.262}, "sites": [["Pr", "4c", 0.0151, 0.25, 0.2013], ["Ni", "4c", 0.3154, 0.25, 0.919], ["Ge", "4c", 0.1908, 0.25, 0.5907]], "relaxed_in": "r²SCAN", "starting_structure": "a calculated one from the Materials Project"}, "ground_state": {"method": "r²SCAN", "program": "our DFT code", "energy_above_hull_meV_per_atom": 55, "magnetic_order_without_4f_moments": "none"}, "notes_on_the_results": {"notes": ["The remaining notes are on the crystal's structure and ground state.", "The crystal lies 55 meV per atom above another structure of this formula, one built by analogy with a form of PrNiSi, in space group I4_1md."]}, "run_times": {"this_property": ["Our DFT code, r²SCAN single point with Bader charges (12 atoms, 400 k-points): 27 s on 16 vCPUs (AMD EPYC)."]}}